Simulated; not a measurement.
{"series": "The cleavage of B2 crystals on (1 1 1)", "what_changes": "the crystal", "about": "These values are gathered from the members' own records, and the series may have further members that aren't given here. A pair of members is compared in the methods that have both. The methods disagree on it if two put it in opposite orders, each by more than any stated margin, and it's otherwise too close to tell if one is within that margin. Signs are counted likewise. A percentage is null where the mean size is within the margin. Agreement between methods doesn't show that they're right.", "quantities": [{"quantity": "the lowest relaxed work of separation, in J/m²", "methods_and_checks": ["The work of separation is the energy to part the crystal at a cut, per unit area, and so is the sum of the two new faces' energies. The rigid one moves the two sides apart with no atom relaxed, and the traction is its slope with the opening. r²SCAN relaxed a member in VASP 6.6.1 (a patched build), and any other functional is a single point on its structures, strained to its own lattice but for HSE06 and r²SCAN+rVV10. The main method missed its check against published measurements, most of them taken from abstracts or at second hand: Griffith's toughness was off by 64% (1.3 MPa√m) at the median of 12 measured planes of metallic crystals, and too low in 9, as plastic flow adds to the real one, and the order was right in 60% of the pairs whose measurements differ by over 30%. The plane of lowest toughness was one that is seen to cleave most readily in 36 of 47 crystals."], "members": [{"member": "FeAl", "note": "r²SCAN gives the unstrained FeAl moments of up to 0.84 μB, which lower it by 41 meV an atom. It isn't a ferromagnet, so that was taken as the functional's error, and its own atoms were given no moments.", "r2SCAN": 5.59, "PBEsol": 5.67, "RPBE": 4.75, "r2SCAN+rVV10": 6.11}, {"member": "CoAl", "note": "So no moments are included. ", "r2SCAN": 5.93, "PBEsol": 5.78, "RPBE": 4.77, "r2SCAN+rVV10": 6.46}, {"member": "NiAl", "r2SCAN": 4.27, "PBEsol": 4.33, "RPBE": 3.47, "r2SCAN+rVV10": 4.77}, {"member": "NiGa", "r2SCAN": 2.89, "PBEsol": 3.09, "RPBE": 2.08, "r2SCAN+rVV10": 3.51}, {"member": "CuBe", "r2SCAN": 4.49, "PBEsol": 4.68, "RPBE": 3.71, "r2SCAN+rVV10": 5.0}, {"member": "CuZn", "note": "The wider slab's relaxation reaches its held middle, whose bonds changed by up to 6.0% and whose forces reach 0.3 eV/Å. So a thicker slab may give a lower work.", "r2SCAN": 3.08, "PBEsol": 3.18, "RPBE": 2.13, "r2SCAN+rVV10": 3.64}, {"member": "CuPd", "r2SCAN": 3.8, "PBEsol": 4.11, "RPBE": 2.8, "r2SCAN+rVV10": 4.45}, {"member": "RuAl", "note": "From either of two starts, a single point for PBEsol's value kept under half the moments of the state that it repeats, so it may be another magnetic state's. r²SCAN gave the host's atoms at the faces moments of up to 1.48 μB, though the crystal isn't a magnet. It tends to overstate metals' magnetism.", "r2SCAN": 5.67, "PBEsol": 5.98, "RPBE": 4.95, "r2SCAN+rVV10": 6.25}, {"member": "RuSi", "r2SCAN": 4.18, "PBEsol": 4.72, "RPBE": 3.61, "r2SCAN+rVV10": 4.87}, {"member": "RuTi", "note": "From either of two starts, a single point for PBEsol's value kept under half the moments of the state that it repeats, so it may be another magnetic state's. From either of two starts, a single point for RPBE's value kept under half the moments of the state that it repeats, so it may be another magnetic state's. r²SCAN gave the host's atoms at the faces moments of up to 0.24 μB, though the crystal isn't a magnet. It tends to overstate metals' magnetism.", "r2SCAN": 6.2, "PBEsol": 6.37, "RPBE": 5.28, "r2SCAN+rVV10": 6.83}, {"member": "RhAl", "r2SCAN": 4.82, "PBEsol": 4.95, "RPBE": 3.94, "r2SCAN+rVV10": 5.4}, {"member": "IrAl", "note": "r²SCAN gave the host's atoms at the faces moments of up to 0.13 μB, though the crystal isn't a magnet. It tends to overstate metals' magnetism. From either of two starts, a single point for PBEsol's value kept under half the moments of the state that it repeats, so it may be another magnetic state's. From either of two starts, a single point for RPBE's value kept under half the moments of the state that it repeats, so it may be another magnetic state's.", "r2SCAN": 4.97, "PBEsol": 5.07, "RPBE": 4.07, "r2SCAN+rVV10": 5.6}], "agreement": {"margin": 0.03, "all methods": {"on_each_member's_sign": {"agree": 12, "disagree": 0}, "on_each_pair's_order": {"agree": 62, "disagree": 3, "too_close_to_tell": 1}}, "PBEsol against r2SCAN": {"on_each_member's_sign": {"agree": 12, "disagree": 0}, "on_each_pair's_order": {"agree": 63, "disagree": 3}, "mean_difference": 0.17, "mean_absolute_difference_as_percent_of_the_mean_size": 4.2, "mean_absolute_difference_in_changes_between_members_as_percent_of_their_mean_size": 14.5}, "RPBE against r2SCAN": {"on_each_member's_sign": {"agree": 12, "disagree": 0}, "on_each_pair's_order": {"agree": 63, "disagree": 2, "too_close_to_tell": 1}, "mean_difference": -0.861, "mean_absolute_difference_as_percent_of_the_mean_size": 18.5, "mean_absolute_difference_in_changes_between_members_as_percent_of_their_mean_size": 13.1}, "r2SCAN+rVV10 against r2SCAN": {"on_each_member's_sign": {"agree": 12, "disagree": 0}, "on_each_pair's_order": {"agree": 65, "disagree": 1}, "mean_difference": 0.583, "mean_absolute_difference_as_percent_of_the_mean_size": 12.5, "mean_absolute_difference_in_changes_between_members_as_percent_of_their_mean_size": 5.7}}}, {"quantity": "the rigid work of separation, in J/m²", "methods_and_checks": ["The work of separation is the energy to part the crystal at a cut, per unit area, and so is the sum of the two new faces' energies. The rigid one moves the two sides apart with no atom relaxed, and the traction is its slope with the opening. r²SCAN relaxed a member in VASP 6.6.1 (a patched build), and any other functional is a single point on its structures, strained to its own lattice but for HSE06 and r²SCAN+rVV10. The main method missed its check against published measurements, most of them taken from abstracts or at second hand: Griffith's toughness was off by 64% (1.3 MPa√m) at the median of 12 measured planes of metallic crystals, and too low in 9, as plastic flow adds to the real one, and the order was right in 60% of the pairs whose measurements differ by over 30%. The plane of lowest toughness was one that is seen to cleave most readily in 36 of 47 crystals."], "members": [{"member": "FeAl", "note": "r²SCAN gives the unstrained FeAl moments of up to 0.84 μB, which lower it by 41 meV an atom. It isn't a ferromagnet, so that was taken as the functional's error, and its own atoms were given no moments.", "r2SCAN": 6.87, "PBEsol": 6.85, "RPBE": 5.75, "r2SCAN+rVV10": 7.4}, {"member": "CoAl", "note": "So no moments are included. ", "r2SCAN": 6.37, "PBEsol": 6.24, "RPBE": 5.17, "r2SCAN+rVV10": 6.9}, {"member": "NiAl", "r2SCAN": 4.84, "PBEsol": 4.89, "RPBE": 3.94, "r2SCAN+rVV10": 5.34}, {"member": "NiGa", "r2SCAN": 3.67, "PBEsol": 3.84, "RPBE": 2.74, "r2SCAN+rVV10": 4.27}, {"member": "CuBe", "r2SCAN": 5.01, "PBEsol": 5.16, "RPBE": 4.17, "r2SCAN+rVV10": 5.5}, {"member": "CuZn", "note": "The wider slab's relaxation reaches its held middle, whose bonds changed by up to 6.0% and whose forces reach 0.3 eV/Å. So a thicker slab may give a lower work.", "r2SCAN": 3.6, "PBEsol": 3.71, "RPBE": 2.56, "r2SCAN+rVV10": 4.15}, {"member": "CuPd", "r2SCAN": 3.97, "PBEsol": 4.29, "RPBE": 2.92, "r2SCAN+rVV10": 4.64}, {"member": "RuAl", "note": "From either of two starts, a single point for PBEsol's value kept under half the moments of the state that it repeats, so it may be another magnetic state's. r²SCAN gave the host's atoms at the faces moments of up to 1.48 μB, though the crystal isn't a magnet. It tends to overstate metals' magnetism.", "r2SCAN": 6.29, "PBEsol": 6.55, "RPBE": 5.43, "r2SCAN+rVV10": 6.87}, {"member": "RuSi", "r2SCAN": 4.75, "PBEsol": 5.28, "RPBE": 4.13, "r2SCAN+rVV10": 5.45}, {"member": "RuTi", "note": "From either of two starts, a single point for PBEsol's value kept under half the moments of the state that it repeats, so it may be another magnetic state's. From either of two starts, a single point for RPBE's value kept under half the moments of the state that it repeats, so it may be another magnetic state's. r²SCAN gave the host's atoms at the faces moments of up to 0.24 μB, though the crystal isn't a magnet. It tends to overstate metals' magnetism.", "r2SCAN": 6.65, "PBEsol": 6.82, "RPBE": 5.67, "r2SCAN+rVV10": 7.29}, {"member": "RhAl", "r2SCAN": 5.25, "PBEsol": 5.4, "RPBE": 4.34, "r2SCAN+rVV10": 5.83}, {"member": "IrAl", "note": "r²SCAN gave the host's atoms at the faces moments of up to 0.13 μB, though the crystal isn't a magnet. It tends to overstate metals' magnetism. From either of two starts, a single point for PBEsol's value kept under half the moments of the state that it repeats, so it may be another magnetic state's. From either of two starts, a single point for RPBE's value kept under half the moments of the state that it repeats, so it may be another magnetic state's.", "r2SCAN": 5.63, "PBEsol": 5.75, "RPBE": 4.69, "r2SCAN+rVV10": 6.26}], "agreement": {"margin": 0.03, "all methods": {"on_each_member's_sign": {"agree": 12, "disagree": 0}, "on_each_pair's_order": {"agree": 62, "disagree": 3, "too_close_to_tell": 1}}, "PBEsol against r2SCAN": {"on_each_member's_sign": {"agree": 12, "disagree": 0}, "on_each_pair's_order": {"agree": 62, "disagree": 3, "too_close_to_tell": 1}, "mean_difference": 0.157, "mean_absolute_difference_as_percent_of_the_mean_size": 3.5, "mean_absolute_difference_in_changes_between_members_as_percent_of_their_mean_size": 13.6}, "RPBE against r2SCAN": {"on_each_member's_sign": {"agree": 12, "disagree": 0}, "on_each_pair's_order": {"agree": 64, "disagree": 2}, "mean_difference": -0.949, "mean_absolute_difference_as_percent_of_the_mean_size": 18.1, "mean_absolute_difference_in_changes_between_members_as_percent_of_their_mean_size": 12.4}, "r2SCAN+rVV10 against r2SCAN": {"on_each_member's_sign": {"agree": 12, "disagree": 0}, "on_each_pair's_order": {"agree": 64, "disagree": 1, "too_close_to_tell": 1}, "mean_difference": 0.583, "mean_absolute_difference_as_percent_of_the_mean_size": 11.1, "mean_absolute_difference_in_changes_between_members_as_percent_of_their_mean_size": 5.9}}}, {"quantity": "the peak of the rigid traction, in GPa", "methods_and_checks": ["The work of separation is the energy to part the crystal at a cut, per unit area, and so is the sum of the two new faces' energies. The rigid one moves the two sides apart with no atom relaxed, and the traction is its slope with the opening. r²SCAN relaxed a member in VASP 6.6.1 (a patched build), and any other functional is a single point on its structures, strained to its own lattice but for HSE06 and r²SCAN+rVV10. The main method missed its check against published measurements, most of them taken from abstracts or at second hand: Griffith's toughness was off by 64% (1.3 MPa√m) at the median of 12 measured planes of metallic crystals, and too low in 9, as plastic flow adds to the real one, and the order was right in 60% of the pairs whose measurements differ by over 30%. The plane of lowest toughness was one that is seen to cleave most readily in 36 of 47 crystals."], "members": [{"member": "FeAl", "note": "r²SCAN gives the unstrained FeAl moments of up to 0.84 μB, which lower it by 41 meV an atom. It isn't a ferromagnet, so that was taken as the functional's error, and its own atoms were given no moments.", "r2SCAN": 39.8, "PBEsol": 38.1, "RPBE": 32.9, "r2SCAN+rVV10": 40.9}, {"member": "CoAl", "note": "So no moments are included. ", "r2SCAN": 39.5, "PBEsol": 36.4, "RPBE": 31.5, "r2SCAN+rVV10": 40.7}, {"member": "NiAl", "r2SCAN": 29.6, "PBEsol": 27.9, "RPBE": 23.7, "r2SCAN+rVV10": 30.6}, {"member": "NiGa", "r2SCAN": 21.1, "PBEsol": 21.5, "RPBE": 16.3, "r2SCAN+rVV10": 22.7}, {"member": "CuBe", "r2SCAN": 28.8, "PBEsol": 28.6, "RPBE": 24.1, "r2SCAN+rVV10": 29.8}, {"member": "CuZn", "note": "The wider slab's relaxation reaches its held middle, whose bonds changed by up to 6.0% and whose forces reach 0.3 eV/Å. So a thicker slab may give a lower work.", "r2SCAN": 19.5, "PBEsol": 19.9, "RPBE": 14.5, "r2SCAN+rVV10": 21.0}, {"member": "CuPd", "r2SCAN": 22.8, "PBEsol": 25.5, "RPBE": 18.4, "r2SCAN+rVV10": 24.8}, {"member": "RuAl", "note": "From either of two starts, a single point for PBEsol's value kept under half the moments of the state that it repeats, so it may be another magnetic state's. r²SCAN gave the host's atoms at the faces moments of up to 1.48 μB, though the crystal isn't a magnet. It tends to overstate metals' magnetism.", "r2SCAN": 36.4, "PBEsol": 35.8, "RPBE": 30.8, "r2SCAN+rVV10": 37.7}, {"member": "RuSi", "r2SCAN": 31.8, "PBEsol": 33.4, "RPBE": 28.3, "r2SCAN+rVV10": 33.4}, {"member": "RuTi", "note": "From either of two starts, a single point for PBEsol's value kept under half the moments of the state that it repeats, so it may be another magnetic state's. From either of two starts, a single point for RPBE's value kept under half the moments of the state that it repeats, so it may be another magnetic state's. r²SCAN gave the host's atoms at the faces moments of up to 0.24 μB, though the crystal isn't a magnet. It tends to overstate metals' magnetism.", "r2SCAN": 38.6, "PBEsol": 39.0, "RPBE": 33.3, "r2SCAN+rVV10": 40.4}, {"member": "RhAl", "r2SCAN": 30.7, "PBEsol": 30.4, "RPBE": 25.6, "r2SCAN+rVV10": 32.1}, {"member": "IrAl", "note": "r²SCAN gave the host's atoms at the faces moments of up to 0.13 μB, though the crystal isn't a magnet. It tends to overstate metals' magnetism. From either of two starts, a single point for PBEsol's value kept under half the moments of the state that it repeats, so it may be another magnetic state's. From either of two starts, a single point for RPBE's value kept under half the moments of the state that it repeats, so it may be another magnetic state's.", "r2SCAN": 34.8, "PBEsol": 34.0, "RPBE": 29.1, "r2SCAN+rVV10": 36.2}], "agreement": {"margin": 0.3, "all methods": {"on_each_member's_sign": {"agree": 12, "disagree": 0}, "on_each_pair's_order": {"agree": 62, "disagree": 3, "too_close_to_tell": 1}}, "PBEsol against r2SCAN": {"on_each_member's_sign": {"agree": 12, "disagree": 0}, "on_each_pair's_order": {"agree": 62, "disagree": 3, "too_close_to_tell": 1}, "mean_difference": -0.242, "mean_absolute_difference_as_percent_of_the_mean_size": 3.7, "mean_absolute_difference_in_changes_between_members_as_percent_of_their_mean_size": 21.2}, "RPBE against r2SCAN": {"on_each_member's_sign": {"agree": 12, "disagree": 0}, "on_each_pair's_order": {"agree": 62, "disagree": 3, "too_close_to_tell": 1}, "mean_difference": -5.41, "mean_absolute_difference_as_percent_of_the_mean_size": 17.4, "mean_absolute_difference_in_changes_between_members_as_percent_of_their_mean_size": 15.7}, "r2SCAN+rVV10 against r2SCAN": {"on_each_member's_sign": {"agree": 12, "disagree": 0}, "on_each_pair's_order": {"agree": 64, "disagree": 0, "too_close_to_tell": 2}, "mean_difference": 1.41, "mean_absolute_difference_as_percent_of_the_mean_size": 4.5, "mean_absolute_difference_in_changes_between_members_as_percent_of_their_mean_size": 4.4}}}, {"quantity": "Griffith's toughness at its least, in MPa√m", "methods_and_checks": ["The work of separation is the energy to part the crystal at a cut, per unit area, and so is the sum of the two new faces' energies. The rigid one moves the two sides apart with no atom relaxed, and the traction is its slope with the opening. r²SCAN relaxed a member in VASP 6.6.1 (a patched build), and any other functional is a single point on its structures, strained to its own lattice but for HSE06 and r²SCAN+rVV10. The main method missed its check against published measurements, most of them taken from abstracts or at second hand: Griffith's toughness was off by 64% (1.3 MPa√m) at the median of 12 measured planes of metallic crystals, and too low in 9, as plastic flow adds to the real one, and the order was right in 60% of the pairs whose measurements differ by over 30%. The plane of lowest toughness was one that is seen to cleave most readily in 36 of 47 crystals."], "members": [{"member": "FeAl", "note": "r²SCAN gives the unstrained FeAl moments of up to 0.84 μB, which lower it by 41 meV an atom. It isn't a ferromagnet, so that was taken as the functional's error, and its own atoms were given no moments.", "r2SCAN": 1.35}, {"member": "CoAl", "note": "So no moments are included. ", "r2SCAN": 1.47}, {"member": "NiAl", "r2SCAN": 1.02}, {"member": "NiGa", "r2SCAN": 0.68}, {"member": "CuBe", "r2SCAN": 1.03}, {"member": "CuZn", "note": "The wider slab's relaxation reaches its held middle, whose bonds changed by up to 6.0% and whose forces reach 0.3 eV/Å. So a thicker slab may give a lower work.", "r2SCAN": 0.59}, {"member": "CuPd", "r2SCAN": 0.78}, {"member": "RuAl", "note": "From either of two starts, a single point for PBEsol's value kept under half the moments of the state that it repeats, so it may be another magnetic state's. r²SCAN gave the host's atoms at the faces moments of up to 1.48 μB, though the crystal isn't a magnet. It tends to overstate metals' magnetism.", "r2SCAN": 1.36}, {"member": "RuSi", "r2SCAN": 1.14}, {"member": "RuTi", "note": "From either of two starts, a single point for PBEsol's value kept under half the moments of the state that it repeats, so it may be another magnetic state's. From either of two starts, a single point for RPBE's value kept under half the moments of the state that it repeats, so it may be another magnetic state's. r²SCAN gave the host's atoms at the faces moments of up to 0.24 μB, though the crystal isn't a magnet. It tends to overstate metals' magnetism.", "r2SCAN": 1.41}, {"member": "RhAl", "r2SCAN": 1.25}, {"member": "IrAl", "note": "r²SCAN gave the host's atoms at the faces moments of up to 0.13 μB, though the crystal isn't a magnet. It tends to overstate metals' magnetism. From either of two starts, a single point for PBEsol's value kept under half the moments of the state that it repeats, so it may be another magnetic state's. From either of two starts, a single point for RPBE's value kept under half the moments of the state that it repeats, so it may be another magnetic state's.", "r2SCAN": 1.33}]}]}